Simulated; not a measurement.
{"formula": "Pb3U2Se8", "space_group": "C2/m", "property": "Bader charges", "method": {"name": "r²SCAN+rVV10, with Bader's analysis of the density", "program": "our DFT code", "known_error": "In our tests on over 100 crystals, our DFT code's and VASP's mean charges of an element differed by 0.01 e in the median, and by about 0.3 e at most, in perchlorates, where our DFT code's match a calculation with all the electrons."}, "notes": ["Sites are numbered by element in the order of the structure's list, and are given only where an element's atoms differ by 0.05 e or more.", "A Bader charge is not an oxidation state: in a salt it's usually smaller, and in an alloy it also counts how the atoms share the space.", "Our own script averages the atoms' charges, and gives any maximum of the density on a bond between two like atoms of a non-metal or metalloid to those atoms.", "The values leave out spin–orbit coupling.", "The remaining notes are on the crystal's structure and ground state.", "A partly filled 5f shell has several states in r²SCAN, and a calculation can end in one that is up to 0.1 eV per atom above the lowest, with another gap and another ranking of the magnetic orders.", "The ground state's moments on uranium are the spins alone, without the orbital moments that spin–orbit coupling brings. The real moments on uranium, and their order, may be quite different, or they may vanish.", "r²SCAN puts the filled 5f levels of uranium too high and the empty ones too low, so the real gap may be much wider than r²SCAN's.", "The ground state's two gaps alone don't show whether spin–orbit coupling has inverted the bands.", "With spin–orbit coupling a gap in r²SCAN+rVV10 is usually too narrow, unless the bands are inverted, so it needn't be nearer the real one than the gap without.", "r²SCAN+rVV10 can choose the wrong magnetic order, or give one to a crystal that really has none."], "caution": "Some of these results are doubtful; see the notes after them.", "structure": {"cell": {"a": 14.688, "b": 8.443, "c": 6.855, "beta": 108.26}, "sites": [["Pb", "2a", 0, 0, 0], ["Pb", "4h", 0, 0.2588, 0.5], ["U", "4i", 0.2543, 0, 0.5163], ["Se", "4i", 0.1369, 0, 0.7464], ["Se", "4i", 0.3619, 0, 0.2681], ["Se", "8j", 0.1434, 0.2391, 0.2624]], "relaxed_in": "r²SCAN+rVV10", "starting_structure": "a calculated one from the Alexandria database"}, "values": {"mean_charges_e": null}, "ground_state": {"method": "r²SCAN+rVV10", "program": "our DFT code", "energy_above_hull_meV_per_atom": 111, "magnetic_order": "antiferromagnetic", "kind_of_order_is_decided_in_this_method": false}, "notes_on_the_results": {"notes": ["A run for this analysis departs from the ground state's: the energy differs by over 25 meV per atom and a moment differs by 0.20 μB. So one of the two isn't converged, or they are in different states. For that reason its figures, which follow, don't count as the crystal's values.", "Bader charges, in e, as each element's mean: Pb +0.96, U +1.97 and Se −0.85.", "Where an element's atoms differ, their charges by site are: Pb1 +1.03, Pb2 +0.93, Se1 −0.82, Se2 −0.76 and Se3 −0.91.", "The atoms' regions have mean volumes, in Å³, of: Pb 25.5, U 20.2 and Se 35.4.", "The remaining notes are on the crystal's structure and ground state.", "The magnetic order is undecided, since the states that were compared may fill their orbitals differently.", "An earlier run with moments ended about 28 meV per atom below the ground state that is given, in a state of the electrons that the final runs didn't find again. So the crystal's energy is probably too high by about that, and the differences between its magnetic orders are in doubt."]}, "run_times": {"this_property": ["Our DFT code, r²SCAN+rVV10 single point with Bader charges (13 atoms, 120 k-points, spin-polarised): 3.2 min on 16 vCPUs (Intel Xeon)."]}}